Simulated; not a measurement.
{"formula": "C12H11IN2O", "space_group": "P-1", "property": "spin–orbit splittings at the band edges", "method": {"name": "r²SCAN with spin–orbit coupling", "program": "dft", "known_error": "In our tests on 11 semiconductors with no atom heavier than tellurium, r²SCAN's split-off energies were typically 5% under the measured ones (in Carrier and Wei, arXiv:cond-mat/0403409), while its gaps are usually too narrow, and its spin splittings have had only one test against measurement (Sakano et al., arXiv:1205.3005)."}, "notes": ["The bands, and so the gap, were made self-consistent with spin–orbit coupling, with no atom moved.", "The crystal has an inversion, which with time reversal keeps every level twofold, so no band's spins are split.", "Coordinates of k are in the reciprocal axes of the conventional cell.", "The remaining notes are on the crystal's structure and ground state.", "In a crystal of molecules, the gap in r²SCAN+rVV10 was typically 35 to 45% narrower than by G₀W₀ in our tests."], "structure": {"cell": {"a": 7.099, "b": 7.24, "c": 11.892, "alpha": 75.07, "beta": 74.7, "gamma": 76.98}, "sites": [["C", "2i", 0.0326, 0.2499, 0.4146], ["C", "2i", 0.0546, 0.2336, 0.5281], ["C", "2i", 0.1177, 0.7672, 0.3686], ["C", "2i", 0.1754, 0.3009, 0.1944], ["C", "2i", 0.1986, 0.2695, 0.3196], ["C", "2i", 0.2526, 0.0319, 0.7433], ["C", "2i", 0.2749, 0.2046, 0.6607], ["C", "2i", 0.2838, 0.0159, 0.8561], ["C", "2i", 0.3345, 0.3552, 0.6875], ["C", "2i", 0.3431, 0.164, 0.8856], ["C", "2i", 0.3705, 0.3332, 0.7998], ["C", "2i", 0.4075, 0.2319, 0.4472], ["H", "2i", 0.0426, 0.4062, 0.1795], ["H", "2i", 0.1129, 0.7459, 0.5993], ["H", "2i", 0.1042, 0.9012, 0.3014], ["H", "2i", 0.1271, 0.6497, 0.3241], ["H", "2i", 0.2175, 0.9126, 0.718], ["H", "2i", 0.3071, 0.3472, 0.1317], ["H", "2i", 0.2532, 0.7511, 0.3992], ["H", "2i", 0.1569, 0.1658, 0.1763], ["H", "2i", 0.3558, 0.4871, 0.6209], ["H", "2i", 0.3679, 0.1489, 0.9737], ["H", "2i", 0.4199, 0.4495, 0.8203], ["O", "2i", 0.4276, 0.7895, 0.5314], ["N", "2i", 0.2397, 0.2259, 0.5441], ["N", "2i", 0.3772, 0.2647, 0.335], ["I", "2i", 0.2346, 0.7622, 0.9855]], "relaxed_in": "r²SCAN+rVV10", "starting_structure": "a measured one from the Crystallography Open Database"}, "values": {"r²SCAN_gap_without_the_coupling_eV": 3.19, "r²SCAN_gap_with_the_coupling_eV": 3.18, "valence_top_at": "zone-boundary point k = (0.5, 0, 0.5)", "conduction_bottom_at": "zone-boundary point k = (0.5, 0.5, 0)", "valence_spin_splitting_meV": 0, "valence_spin_splitting_coefficient_α_eV_Å": 0, "conduction_spin_splitting_meV": 0, "conduction_spin_splitting_coefficient_α_eV_Å": 0}, "ground_state": {"method": "r²SCAN+rVV10", "program": "dft", "energy_above_hull_meV_per_atom": 231, "magnetic_order": "none"}, "notes_on_the_results": {"notes": ["Without the coupling, neither edge is a threefold level that lies clear of the other bands, so no split-off energy is given.", "The remaining notes are on the crystal's structure and ground state.", "Its volume ends 8% smaller than in the measured structure from which it began. The calculation leaves out thermal and zero-point expansion."]}, "run_times": {"this_property": ["r²SCAN single point, 2 runs (54 atoms): 19 s (24 k-points) and 33 s (90 k-points) on 16 vCPUs (Intel Xeon).", "r²SCAN single point with band energies, 3 runs (54 atoms, 24 k-points): from 12 s (bands at 15 k-points) to 30 s (bands at 104 k-points) on 16 vCPUs (Intel Xeon), summing to 68 s.", "r²SCAN+SOC single point with band energies (54 atoms, 24 k-points, with a search for the band edges over many further k-points): 57 s on 16 vCPUs (Intel Xeon).", "Together these used 47 vCPU-minutes."]}}